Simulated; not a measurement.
{"property": "adsorption energy beyond DFT", "adsorbate": "RuO4", "adsorbate_name": "ruthenium tetroxide", "adsorbate_formula": "O4Ru", "surface": "bare monoclinic HfO₂(001)", "series": ["Adsorption of compounds of Ru on bare monoclinic HfO₂(001), changing the ligands", "Adsorption of RuO4 on monoclinic HfO₂(001), changing how the surface is ended"], "definition": "The energy of the slab with one adsorbate, less those of the relaxed clean slab and the free adsorbate, so that a negative one means binding. It has no zero-point, thermal or spin–orbit term.", "slab": "The slab was cut from the bulk crystal, with 4 trilayers, of which the lowest is held. Its back is bare and relaxed. Its cell has 64 O and 32 Hf, and one adsorbate on one side, which is 0.95 per nm².", "structures": "A value beyond DFT is from single points on r²SCAN+rVV10's lattice and structures, and not at its own minimum. The structure with the adsorbate is the lowest found in which it stays whole, from poses that learned potentials proposed. 2 of its O are each bonded to 2 Hf of the surface; its Ru is bonded to 1 O of the surface; 1 of its O is bonded to 1 Hf and 1 O of the surface. Within the slab 1 Hf–O bond opened and 1 Hf–O bond formed.", "methods": {"RPA": "Exact exchange and the RPA's correlation on PBEsol's orbitals, with PAW, cutoffs of 570 eV for the orbitals and 200 eV for the response, and the DFT code's own corrections for that cutoff and for the mesh. It takes the whole slab, without spin, in a cell 24 Å high, with the Γ point, and the free adsorbate in a box. rSE adds renormalised single excitations.", "the functionals": "Plane-wave PAW DFT, with a dipole correction and Gaussian smearing of 0.01 eV, extrapolated to none. r²SCAN+rVV10 relaxed the slabs at a cutoff of 570 eV with the Γ point. rev-vdW-DF2, RPBE-D3, HSE06-D3 and ωB97M-V are self-consistent single points on those structures, at 510 eV (570 for ωB97M-V). D3 is the dftd3 library's, with zero damping for RPBE and Becke–Johnson damping for HSE06. The free adsorbate is in a box, at Γ. The DFT code's cutoffs are the middle of a smooth edge, and its single points have its search for lower electronic states. The slab's runs have no spin, and that with the adsorbate was tested for a magnetic state."}, "known_errors": {"beyond DFT": "This sort of face and adsorbate is unchecked against measurements. Against 13 measured energies of small molecules on bare TiO₂, RPA+rSE erred by 0.23 eV (29%) on average, nearly all by binding too strongly, which missed our marks; RPA erred by 0.06 eV (8%) on average, which met our marks; r²SCAN+rVV10 erred by 0.14 eV (18%) in the same cases. rSE can overshoot in bonds to a metal with an empty d shell. In 76 adsorptions on covalent faces, mostly weak ones (with a median of 0.4 eV), correcting a cluster to CCSD(T) moved RPA+rSE by 0.03 eV (6%) on average, and the RPA alone lay 0.09 eV (17%) from the result. In tests of convergence alone, a finer mesh or a higher response cutoff moved the RPA by 0.01 eV (1%) on average.", "the functionals": "Against 25 measured energies of small molecules on bare MgO, TiO₂ and ZnO, r²SCAN+rVV10 passed our check. It missed them by 0.12 eV on average (20% of their mean), always binding too strongly, and changes between like cases by 0.08 eV (23%). The other methods' errors in the energies were 9% in rev-vdW-DF2, 17% in RPBE-D3, 24% in HSE06-D3 and 19% in ωB97M-V. None of those adsorbates had Ru, so this case counts as unchecked. In 76 adsorptions of molecules on silicon and, less often, its oxide and nitride, mostly weak ones, the mean differences from our values corrected to CCSD(T) were 8% (0.05 eV) for r²SCAN+rVV10, 10% for rev-vdW-DF2, 12% for ωB97M-V, 15% for RPBE-D3 and 17% for HSE06-D3. In 70 random cases, two searches that were at least as thorough as this one differed by over 0.05 eV in five (by up to 1.2 eV, or about 50%), and in a sixth only one of them found a minimum with the molecule whole. So a lower structure is missed in a few per cent or more. In 25 cases, 1.3 to 2 times the area moved the energy by 0.02 eV on average (1%), and 0.19 at most. In 27 cases on nine crystalline faces, a slab half as thick again moved it by 0.01 eV on average (1%) and 0.08 at most, but on rutile TiO₂(110) the thickness moved it by up to 0.3 eV (12%)."}, "notes": ["The energies here count from a higher, metastable form."], "adsorption_energy_eV": {"RPA+rSE": -3.47, "RPA": -2.94, "r²SCAN+rVV10": -3.09, "rev-vdW-DF2": -2.2, "RPBE-D3": -1.23, "HSE06-D3": -3.58, "ωB97M-V": -4.13}, "agreement": "All the methods agree on the sign.", "parts_of_RPA+rSE_eV": {"without_correlation": -3.73, "RPA_correlation": 0.79, "single_excitations": -0.53}, "structure": {"about": "In Å, from the slab's nearest atom, with z along the outward normal.", "cell_ang": [[10.179, 0.0, 0.0], [0.0, 10.368, 0.0], [0.0, 0.0, 27.0]], "adsorbate": ["Ru -2.45 -1.20 1.07", "O -1.34 0.25 0.42", "O -1.22 -2.31 0.21", "O -2.44 -1.37 2.70", "O -3.76 0.04 0.51"], "nearest_atoms_of_the_slab": ["O 0.00 0.00 0.00", "O -3.65 -2.41 0.16", "Hf -2.90 1.52 -0.77", "Hf 0.39 -1.76 -1.10", "Hf -2.30 -3.84 -0.88", "Hf -5.05 -0.96 -0.96", "O -0.86 -3.15 -2.05", "O -3.47 -0.03 -2.06", "O -6.40 0.18 -0.13", "O -3.95 2.85 0.15", "O 1.57 -2.89 0.03", "O -1.12 -5.23 -0.13", "O -1.41 2.58 -1.51", "O -0.73 -0.54 -2.71", "O 1.20 2.69 0.15", "O -3.49 -2.80 -2.49", "O -3.86 2.47 -2.46"]}, "run_times": ["the RPA on PBEsol's orbitals, in the DFT code (101 atoms): 55 s on one H100.", "the RPA on PBEsol's orbitals, in the DFT code (96 atoms): 47 s on one H200.", "the RPA on PBEsol's orbitals, for the free adsorbate, in the DFT code (5 atoms): 15 s on one H200."]}